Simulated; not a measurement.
{"molecule": "WPhF5", "what": "How pentafluoro(phenyl)tungsten ionises, takes up an electron and breaks into ions, in the gas", "formula": "C6H5F5W", "ligands": {"Ph": "phenyl"}, "about": "Each species is calculated as one molecule in vacuum, in its lowest form found. Molecules are chosen to fill series, and some have never been made.", "series": ["The ions of WF5X, in the gas", "Ions by the loss of X from WF5X, in the gas", "Ions by the loss of F from WF5X, in the gas"], "method": {"program": "PySCF 2.15.1, with density fitting. Our own code converges most of its orbitals, by direct minimisation, moves the atoms, and does some of its sums in a faster order.", "structures": "Relaxed in ωB97X-D3(BJ) and def2-TZVP (def2-SVP on C and H past 12 atoms), with core potentials beyond Kr, and with diffuse s and p functions for an anion. Differences of its forces gave the harmonic vibrations. Hirshfeld's charges and spins rest on spherical, spin-restricted Hartree–Fock atoms in their ground configurations, with fractional fillings.", "search": "A neutral's shapes, conformers and spins were searched with the learned potential OrbMol-v2, and then with DFT. Each ion was relaxed in its likely spins, first in def2-SVP, from the neutral's structure, from forms that the potential proposed and, with up to 8 atoms, from stretched and bent ones. It's the lowest form that any start reached, even if its bonds changed. Other isomers weren't searched for, and may lie lower. For WPhF5⁺, a low form with other bonds that the search had passed over was then tried in ωB97M-V. Whatever its spin, such a further form is given only if, with the shared terms, it's over 0.05 eV below the first in ωB97M-V, and below it in another functional too.", "energies": "Differences of single points on those structures, with all electrons and scalar relativity (X2C), in x2c-TZVPPall with diffuse s, p and d functions (on H, x2c-TZVPall with a diffuse s). Each electronic state is the lowest found in ωB97X-D3(BJ), and the other methods start from it. Open shells are unrestricted, and so is a singlet where that was found to lower it. The main method is ωB97M-V, whose VV10 term is added after convergence, and B2GP-PLYP is a double hybrid. Each species has the spin that is lowest in ωB97M-V, unless all three other functionals put another lower. PBE0, and r²SCAN more so, tend to spread a hole or an extra electron too widely, which makes such ions too stable. An anion counts only if it holds its electron, in ωB97M-V and at its own structure, since the energy of one that doesn't depends on the basis.", "shared_terms": "Every method's value includes the same spin–orbit shift, from two-component X2C with Boettger's screening, in a split-valence basis, with 30% exact and 70% non-collinear Slater exchange, whose spin part is scaled where a transition metal's spin would otherwise change. In tests that scaling itself lowered a state by up to 0.14 eV (2% of an ionisation energy), and which states had it isn't recorded. The shift can also miss much of a degenerate level's lowering, which matters most in small radicals of heavy metals. Adiabatic values and thresholds are for 0 K, with the same unscaled zero-point energies. Vertical ones have none. An affinity is positive where the anion lies below the neutral.", "neutrals_whose_search_was_refined_in_PBE0-D3(BJ)_in_dft": ["WPhF5", "WF5", "Ph"]}, "checks_against_measurements": ["On 24 measured vertical ionisation energies of transition metals' compounds (d⁰ and d¹⁰ halides and oxides, metallocenes and two carbonyls), ωB97M-V is off by a mean of 0.22 eV (2.3%), which passes the limit of 5% that was set beforehand, as do its trends. It had no case like this one, so this counts as unchecked.", "On 23 measured adiabatic ionisation energies of transition metals' compounds (small oxides, carbonyls, Cp compounds and three monofluorides), ωB97M-V is off by a mean of 0.22 eV (2.9%), which passes the limit of 5% that was set beforehand, as do its trends. It had no case like this one, so this counts as unchecked.", "On 36 measured adiabatic electron affinities of transition metals' compounds (mostly oxides and carbonyls, with only two halides), ωB97M-V is off by a mean of 0.20 eV (9.8%), which passes the limit of 12% that was set beforehand, as do its trends. It had no case like this one, so this counts as unchecked.", "On 14 measured vertical detachment energies (two thirds of them of metal halides' closed-shell anions), ωB97M-V is off by a mean of 0.13 eV (2.7%), but that is too few to judge. It gave no value for 1 more. Its mean signed error is -2.0%, and its largest is 0.22 eV. Its differences between related molecules are 17% off, and 5 of the 5 that are clearly not zero have the right sign. The other methods' mean errors are PBE0-D3(BJ) 11.1% on 14, r²SCAN-D4 15.0% on 14, B2GP-PLYP-D3(BJ) 5.4% on 14, CCSD(T) 1.2% on 14.", "On 16 measured thresholds of dissociative ionisation (of halomethanes, three hydrides and three carbonyls), ωB97M-V is off by a mean of 0.25 eV (2.1%), which passes the limit of 3% that was set beforehand, as do its trends. It had no case like this one, so this counts as unchecked.", "Vertical affinities and the other thresholds have no check of their own."], "check_of_the_search": "120 of these molecules, of up to 25 atoms, were drawn at random and calculated again from other starts, with twice the search. Of 63 main-group ones, 59 kept their ionisation energies and adiabatic affinity within 0.05 eV (about 0.5% of an ionisation energy), and in 1 a value changed by over 0.2 eV or only one search found the ion. Of 57 with a transition metal, 54 kept their ionisation energies and adiabatic affinity within 0.05 eV (about 0.5% of an ionisation energy), and in none a value changed by over 0.2 eV or only one search found the ion.", "check_in_a_second_code": "Psi4 1.11 repeated ωB97M-V's single points for 56 small molecules drawn at random, from its own first guess and with no search for the electronic state. Of 99 adiabatic ionisation energies and affinities, 88 agree within 0.02 eV (about 0.2% of an ionisation energy, or 1% of an affinity), and 9 differ by over 0.1 eV. In 8 of those Psi4's total energies are the higher, as they would be if it stopped in a higher state. The median difference is 0.3 meV. ", "doubts": ["Some of these results are doubtful; see the notes after them."], "ionisation": {"vertical_ionisation_energy": {"eV": {"ωB97M-V": 9.7, "PBE0-D3(BJ)": 9.69, "r²SCAN-D4": 9.63, "B2GP-PLYP-D3(BJ)": 9.8}, "agreement": "They agree on its sign, and span 0.17 eV (2% of ωB97M-V's).", "of_which_eV": {"spin–orbit": 0.01}}, "adiabatic_ionisation_energy": {"the_ion_is": "rearranged", "eV": {"ωB97M-V": 9.04, "PBE0-D3(BJ)": 9.21, "r²SCAN-D4": 9.46, "B2GP-PLYP-D3(BJ)": 9.38}, "agreement": "They agree on its sign, and span 0.42 eV (5% of ωB97M-V's).", "of_which_eV": {"zero-point": 0.01, "spin–orbit": -0.04}}, "the_ion's_relaxation_from_the_neutral's_structure_in_ωB97M-V_eV": -0.62, "the_orbital_that_is_emptied_in_ωB97M-V": {"percent_on": {"C 2p": 97}, "rms_radius_Å": 1.8, "without_that_electron_it_is_a": "doublet"}, "notes": ["WPhF5⁺ has 1 new C–F contact at a bonding distance (1.46 Å).", "A spectrum is unlikely to show the adiabatic value, since that form is so unlike the neutral, and a barrier may lie between them.", "In the search's def2-SVP, the lowest form with the neutral's bonds is a doublet 0.3 eV higher, which may not be a minimum."]}, "attachment": {"vertical_electron_affinity": {"eV": {"ωB97M-V": 2.74, "PBE0-D3(BJ)": 2.53, "r²SCAN-D4": 2.23, "B2GP-PLYP-D3(BJ)": 2.5}, "agreement": "They agree on its sign, and span 0.51 eV (19% of ωB97M-V's).", "of_which_eV": {"spin–orbit": 0.08}}, "adiabatic_electron_affinity": {"eV": {"ωB97M-V": 3.24, "PBE0-D3(BJ)": 2.97, "r²SCAN-D4": 2.7, "B2GP-PLYP-D3(BJ)": 3.01}, "agreement": "They agree on its sign, and span 0.54 eV (17% of ωB97M-V's).", "of_which_eV": {"zero-point": 0.07, "spin–orbit": 0.08}}, "anion's_vertical_detachment_energy": {"eV": {"ωB97M-V": 3.74, "PBE0-D3(BJ)": 3.46, "r²SCAN-D4": 3.09, "B2GP-PLYP-D3(BJ)": 3.43}, "agreement": "They agree on its sign, and span 0.65 eV (17% of ωB97M-V's).", "of_which_eV": {"spin–orbit": 0.09}}, "the_ion's_relaxation_from_the_neutral's_structure_in_ωB97M-V_eV": -0.44, "the_extra_electron's_orbital_in_the_relaxed_anion_in_ωB97M-V": {"percent_on": {"W 5d": 70, "F 2p": 22, "beyond the free atoms' filled and partly filled shells": 5}, "rms_radius_Å": 1.4, "without_that_electron_it_is_a": "singlet"}}, "breaking": {"a_threshold_is": "The least energy that an electron has to bring, for two parts at rest in their lowest forms. An ion can appear later than that, since no barrier or rate of breaking is calculated, and attachment happens only at the molecule's resonances, which aren't calculated either. A negative threshold means that the step gives out energy. To break a bond into neutrals or an ion pair, an electron usually has to excite the molecule first, which can take several eV more than the energy given. Only the breaks that are listed were calculated, and another, such as one within a ligand or the loss of H2 or HX, may need less.", "breaks": [{"parts": [{"species": "WF5", "name": "tungsten pentafluoride", "spins": {"WF5": "doublet", "WF5⁺": "singlet", "WF5⁻": "triplet"}, "in_ωB97M-V_eV": {"adiabatic ionisation energy": 9.18, "adiabatic electron affinity": 2.35}}, {"species": "Ph", "name": "phenyl radical", "spins": {"Ph": "doublet", "Ph⁺": "singlet", "Ph⁻": "singlet"}, "in_ωB97M-V_eV": {"adiabatic ionisation energy": 8.08, "adiabatic electron affinity": 1.12}}], "thresholds": [{"bond dissociation energy at 0 K": "WPhF5 → WF5 + Ph", "eV": {"ωB97M-V": 2.38, "PBE0-D3(BJ)": 2.46, "r²SCAN-D4": 2.64, "B2GP-PLYP-D3(BJ)": 2.68}, "agreement": "They agree on its sign, and span 0.30 eV (13% of ωB97M-V's).", "of_which_eV": {"zero-point": -0.13, "spin–orbit": -0.09}}, {"dissociative ionisation": "e⁻ + WPhF5 → WF5⁺ + Ph + 2 e⁻", "eV": {"ωB97M-V": 11.56, "PBE0-D3(BJ)": 11.47, "r²SCAN-D4": 11.34, "B2GP-PLYP-D3(BJ)": 11.67}, "agreement": "They agree on its sign, and span 0.33 eV (3% of ωB97M-V's).", "of_which_eV": {"zero-point": -0.07, "spin–orbit": -0.02}, "dissociation_energy_of_WPhF5⁺_into_these_in_ωB97M-V_eV": 2.52}, {"dissociative ionisation": "e⁻ + WPhF5 → WF5 + Ph⁺ + 2 e⁻", "eV": {"ωB97M-V": 10.46, "PBE0-D3(BJ)": 10.71, "r²SCAN-D4": 10.87, "B2GP-PLYP-D3(BJ)": 10.84}, "agreement": "They agree on its sign, and span 0.41 eV (4% of ωB97M-V's).", "of_which_eV": {"zero-point": -0.18, "spin–orbit": -0.09}, "dissociation_energy_of_WPhF5⁺_into_these_in_ωB97M-V_eV": 1.42}, {"dissociative attachment": "e⁻ + WPhF5 → WF5⁻ + Ph", "eV": {"ωB97M-V": 0.03, "PBE0-D3(BJ)": 0.22, "r²SCAN-D4": 0.51, "B2GP-PLYP-D3(BJ)": 0.41}, "agreement": "They leave its sign open, as one is within 0.05 eV of zero, and span 0.48 eV.", "of_which_eV": {"zero-point": -0.16, "spin–orbit": -0.03}, "dissociation_energy_of_WPhF5⁻_into_these_in_ωB97M-V_eV": 3.28}, {"dissociative attachment": "e⁻ + WPhF5 → WF5 + Ph⁻", "eV": {"ωB97M-V": 1.26, "PBE0-D3(BJ)": 1.55, "r²SCAN-D4": 1.78, "B2GP-PLYP-D3(BJ)": 1.62}, "agreement": "They agree on its sign, and span 0.52 eV (41% of ωB97M-V's).", "of_which_eV": {"zero-point": -0.19, "spin–orbit": -0.09}, "dissociation_energy_of_WPhF5⁻_into_these_in_ωB97M-V_eV": 4.5}, {"ion pair": "e⁻ + WPhF5 → WF5⁻ + Ph⁺ + e⁻", "eV": {"ωB97M-V": 8.11, "PBE0-D3(BJ)": 8.47, "r²SCAN-D4": 8.75, "B2GP-PLYP-D3(BJ)": 8.57}, "agreement": "They agree on its sign, and span 0.64 eV (8% of ωB97M-V's).", "of_which_eV": {"zero-point": -0.21, "spin–orbit": -0.03}}]}, {"parts": [{"species": "WPhF4", "name": "tetrafluoro(phenyl)tungsten", "spins": {"WPhF4": "doublet", "WPhF4⁺": "singlet", "WPhF4⁻": "triplet"}, "in_ωB97M-V_eV": {"adiabatic ionisation energy": 8.01, "adiabatic electron affinity": 2.17}}, {"species": "F", "name": "fluorine atom", "spins": {"F": "doublet", "F⁺": "triplet", "F⁻": "singlet"}, "in_ωB97M-V_eV": {"adiabatic ionisation energy": 17.43, "adiabatic electron affinity": 3.34}}], "thresholds": [{"bond dissociation energy at 0 K": "WPhF5 → WPhF4 + F", "eV": {"ωB97M-V": 3.98, "PBE0-D3(BJ)": 4.01, "r²SCAN-D4": 4.45, "B2GP-PLYP-D3(BJ)": 4.1}, "agreement": "They agree on its sign, and span 0.47 eV (12% of ωB97M-V's).", "of_which_eV": {"zero-point": -0.07, "spin–orbit": -0.05}}, {"dissociative ionisation": "e⁻ + WPhF5 → WPhF4⁺ + F + 2 e⁻", "eV": {"ωB97M-V": 11.99, "PBE0-D3(BJ)": 11.79, "r²SCAN-D4": 11.97, "B2GP-PLYP-D3(BJ)": 11.85}, "agreement": "They agree on its sign, and span 0.20 eV (2% of ωB97M-V's).", "of_which_eV": {"zero-point": -0.05, "spin–orbit": -0.03}, "dissociation_energy_of_WPhF5⁺_into_these_in_ωB97M-V_eV": 2.95}, {"dissociative ionisation": "e⁻ + WPhF5 → WPhF4 + F⁺ + 2 e⁻", "eV": {"ωB97M-V": 21.41, "PBE0-D3(BJ)": 21.44, "r²SCAN-D4": 21.97, "B2GP-PLYP-D3(BJ)": 21.46}, "agreement": "They agree on its sign, and span 0.56 eV (3% of ωB97M-V's).", "of_which_eV": {"zero-point": -0.07, "spin–orbit": -0.05}, "dissociation_energy_of_WPhF5⁺_into_these_in_ωB97M-V_eV": 12.37}, {"dissociative attachment": "e⁻ + WPhF5 → WPhF4⁻ + F", "eV": {"ωB97M-V": 1.82, "PBE0-D3(BJ)": 1.96, "r²SCAN-D4": 2.5, "B2GP-PLYP-D3(BJ)": 2.11}, "agreement": "They agree on its sign, and span 0.68 eV (37% of ωB97M-V's).", "of_which_eV": {"zero-point": -0.15, "spin–orbit": -0.05}, "dissociation_energy_of_WPhF5⁻_into_these_in_ωB97M-V_eV": 5.06}, {"dissociative attachment": "e⁻ + WPhF5 → WPhF4 + F⁻", "eV": {"ωB97M-V": 0.65, "PBE0-D3(BJ)": 0.79, "r²SCAN-D4": 1.16, "B2GP-PLYP-D3(BJ)": 0.74}, "agreement": "They agree on its sign, and span 0.51 eV (78% of ωB97M-V's).", "of_which_eV": {"zero-point": -0.07, "spin–orbit": -0.05}, "dissociation_energy_of_WPhF5⁻_into_these_in_ωB97M-V_eV": 3.89}, {"ion pair": "e⁻ + WPhF5 → WPhF4⁺ + F⁻ + e⁻", "eV": {"ωB97M-V": 8.66, "PBE0-D3(BJ)": 8.57, "r²SCAN-D4": 8.68, "B2GP-PLYP-D3(BJ)": 8.5}, "agreement": "They agree on its sign, and span 0.18 eV (2% of ωB97M-V's).", "of_which_eV": {"zero-point": -0.05, "spin–orbit": -0.03}}]}], "notes": ["In ωB97M-V the lowest dissociative ionisation here is e⁻ + WPhF5 → WF5 + Ph⁺ + 2 e⁻, at 10.46 eV. It's the lowest in the other methods too.", "In ωB97M-V the lowest dissociative attachment here is e⁻ + WPhF5 → WF5⁻ + Ph, at 0.03 eV. It's the lowest in the other methods too."]}, "structures": [{"species": "WPhF5", "spin": "singlet", "in_ωB97X-D3(BJ)": {"parts": [{"part": "W", "count": 1, "Hirshfeld_charge_e": 0.92}, {"part": "Ph", "count": 1, "distances_Å": {"W–C": 2.103}, "Hirshfeld_charge_e": -0.03}, {"part": "F", "count": 3, "distances_Å": {"W–F": 1.842}, "Hirshfeld_charge_e": -0.17}, {"part": "F", "count": 1, "distances_Å": {"W–F": 1.872}, "Hirshfeld_charge_e": -0.2}, {"part": "F", "count": 1, "distances_Å": {"W–F": 1.852}, "Hirshfeld_charge_e": -0.17}], "angles_degrees": {"C–W–F": [82, 84, 95, 97, 159], "F–W–F": [83, 84, 86, 87, 98, 102, 103, 170]}, "zero_point_energy_eV": 2.815, "atoms_Å": "W 0.000 0.000 0.000; C 2.482 -1.641 -0.590; C 3.229 -2.782 -0.875; C 2.587 -3.949 -1.297; C 1.198 -3.973 -1.440; C 0.448 -2.832 -1.159; C 1.079 -1.657 -0.715; H 2.998 -0.731 -0.270; H 4.317 -2.760 -0.772; H 3.174 -4.843 -1.525; H 0.696 -4.884 -1.780; H -0.637 -2.854 -1.285; F 1.173 0.360 1.374; F -1.045 1.553 -0.051; F -0.941 -0.898 1.301; F -1.261 -0.610 -1.211; F 1.146 0.982 -1.069"}}, {"species": "WPhF5⁺", "spin": "doublet", "⟨S²⟩_in_ωB97M-V": 0.75, "starts_relaxed": {"by the learned potential": 22, "by DFT": 3}, "in_ωB97X-D3(BJ)": {"parts": [{"part": "W", "count": 1, "Hirshfeld_charge_e": 1.06, "Hirshfeld_spin": 0.78}, {"part": "Ph", "count": 1, "distances_Å": {"W–C": 3.132}, "Hirshfeld_charge_e": 0.37, "Hirshfeld_spin": 0.01}, {"part": "F", "count": 2, "distances_Å": {"W–F": 1.801}, "Hirshfeld_charge_e": -0.1, "Hirshfeld_spin": 0.02}, {"part": "F", "count": 2, "distances_Å": {"W–F": 1.816}, "Hirshfeld_charge_e": -0.11, "Hirshfeld_spin": 0.08}, {"part": "F", "count": 1, "distances_Å": {"W–F": 2.139}, "Hirshfeld_charge_e": 0.01, "Hirshfeld_spin": 0.01}], "angles_degrees": {"C–W–F": [24, 76, 77, 103, 154], "F–W–F": [80, 85, 95, 103, 111, 134, 178]}, "zero_point_energy_eV": 2.821, "atoms_Å": "W 0.000 0.000 0.000; C 2.812 0.729 -2.536; C 3.793 0.135 -3.337; C 3.448 -0.859 -4.257; C 2.122 -1.276 -4.398; C 1.114 -0.706 -3.614; C 1.527 0.263 -2.722; H 3.044 1.521 -1.821; H 4.831 0.463 -3.241; H 4.225 -1.312 -4.878; H 1.859 -2.046 -5.127; H 0.066 -0.996 -3.710; F 1.640 0.559 0.493; F -1.167 1.391 -0.037; F -0.373 -0.785 1.598; F -0.622 -1.376 -0.983; F 0.492 0.865 -1.893"}}, {"species": "WPhF5⁻", "spin": "doublet", "⟨S²⟩_in_ωB97M-V": 0.75, "starts_relaxed": {"by the learned potential": 22, "by DFT": 2}, "in_ωB97X-D3(BJ)": {"parts": [{"part": "W", "count": 1, "Hirshfeld_charge_e": 0.69, "Hirshfeld_spin": 0.79}, {"part": "Ph", "count": 1, "distances_Å": {"W–C": 2.175}, "Hirshfeld_charge_e": -0.39, "Hirshfeld_spin": 0.04}, {"part": "F", "count": 2, "distances_Å": {"W–F": 1.923}, "Hirshfeld_charge_e": -0.27, "Hirshfeld_spin": 0.07}, {"part": "F", "count": 1, "distances_Å": {"W–F": 1.962}, "Hirshfeld_charge_e": -0.33, "Hirshfeld_spin": 0.05}, {"part": "F", "count": 2, "distances_Å": {"W–F": 1.862}, "Hirshfeld_charge_e": -0.21, "Hirshfeld_spin": 0.0}], "angles_degrees": {"C–W–F": [89, 90, 91, 180], "F–W–F": [89, 90, 91, 177, 179]}, "zero_point_energy_eV": 2.747, "atoms_Å": "W 0.000 0.000 0.000; C 2.829 -0.771 -1.153; C 3.771 -1.464 -1.920; C 3.364 -2.512 -2.751; C 2.009 -2.852 -2.807; C 1.076 -2.143 -2.043; C 1.458 -1.087 -1.193; H 3.166 0.039 -0.498; H 4.830 -1.188 -1.867; H 4.098 -3.061 -3.351; H 1.677 -3.671 -3.455; H 0.017 -2.415 -2.108; F 1.408 0.716 1.096; F -1.315 0.981 1.075; F -0.152 -1.499 1.094; F -1.431 -0.700 -1.077; F 0.214 1.453 -1.145"}}], "notes_on_the_results": {"doubts": ["ωB97M-V lies 0.36 eV outside the other functionals' range for e⁻ + WPhF5 → WF5⁻ + Ph⁺ + e⁻, so the main value is unsure. In smaller compounds of transition metals where it did so, CCSD(T) usually lay towards the others."]}, "run_times": ["ωB97X-D3(BJ) relaxations of a neutral species, with its vibrations, and its single points in four functionals and with spin–orbit coupling, and its ions at that structure, its Hartree–Fock orbitals and its dipole in small fields, in PySCF, 2 runs (16 to 17 atoms): 1,665 to 1,704 s each on 16 vCPUs (AMD EPYC).", "search over the ions' shapes, conformers and spins, with the learned potential OrbMol-v2, 4 runs (6 to 17 atoms): 31 to 89 s each on 4 vCPUs (AMD EPYC).", "ωB97X-D3(BJ) relaxations of a cation, with its vibrations, and its single points in four functionals and with spin–orbit coupling, in PySCF, 2 runs (16 to 17 atoms): 1,408 to 1,679 s each on 16 vCPUs (AMD EPYC).", "ωB97X-D3(BJ) relaxations of an anion, with its vibrations, and its single points in four functionals and with spin–orbit coupling, in PySCF, 2 runs (16 to 17 atoms): 1,508 to 2,413 s each on 16 vCPUs (AMD EPYC).", "ωB97X-D3(BJ) relaxations of a cation, with a single point in ωB97M-V, in PySCF (17 atoms): 229 s on 8 vCPUs (AMD EPYC).", "ωB97X-D3(BJ) relaxations of a neutral species, with its vibrations, and its single points in four functionals and with spin–orbit coupling, and its ions at that structure, its Hartree–Fock orbitals and its dipole in small fields, in PySCF (6 atoms): 899 s on 8 vCPUs (AMD EPYC).", "ωB97X-D3(BJ) relaxations of a cation, with its vibrations, and its single points in four functionals and with spin–orbit coupling, in PySCF (6 atoms): 441 s on 8 vCPUs (AMD EPYC).", "ωB97X-D3(BJ) relaxations of an anion, with its vibrations, and its single points in four functionals and with spin–orbit coupling, in PySCF (6 atoms): 1,505 s on 8 vCPUs (AMD EPYC).", "ωB97X-D3(BJ) relaxations of a neutral species, with its vibrations, and its single points in four functionals and with spin–orbit coupling, and its ions at that structure, its Hartree–Fock orbitals and its dipole in small fields, in PySCF, 2 runs (1 to 11 atoms): 14 to 1,164 s each on 4 vCPUs (AMD EPYC).", "ωB97X-D3(BJ) relaxations of a cation, with its vibrations, and its single points in four functionals and with spin–orbit coupling, in PySCF, 2 runs (1 to 11 atoms): 10 to 620 s each on 4 vCPUs (AMD EPYC).", "ωB97X-D3(BJ) relaxations of an anion, with its vibrations, and its single points in four functionals and with spin–orbit coupling, in PySCF, 2 runs (1 to 11 atoms): 13 to 691 s each on 4 vCPUs (AMD EPYC, Intel Xeon).", "search over shapes, conformers and spins, with the learned potential OrbMol-v2 (16 atoms): 46 s on 4 vCPUs (AMD EPYC)."]}